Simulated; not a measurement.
{"material": "amorphous Si₂N₂O", "defect": "Cu in place of Si", "method": "These results are calculated by density functional theory, in the hybrid HSE06 unless a key names another functional. The film is modelled by 6 periodic cells, with no surface, which were chosen from 32 for a low energy, a wide gap and few dangling bonds. First the learned potential PET-MAD-S 1.6 quenched 1 from the melt at about 60 K/ps, with springs to keep hot anions from pairing; learned NEP potentials quenched 5 from the melt at about 4 K/ps and a chosen density, with springs against gas molecules, and the learned PET-MAD-S 1.6 annealed those. r²SCAN then aged each by keeping whichever of over 100 local disturbances lowered it, and r²SCAN+rVV10 relaxed it to zero stress. Plain r²SCAN then relaxed its atoms once more. Each site is a random Si atom of a cell. The film only relaxes about the defect, and isn't melted or annealed with it, so an impurity that was there during growth may be bonded otherwise. Our plane-wave PAW DFT code relaxed each charge at fixed volume and spin, first in r²SCAN (500 eV) from distorted starts and from the neighbouring charges' structures, and then in HSE06 (450 eV) from the best of those, at the k-point (¼, ¼, ¼), with Γ too for the band edges. Spin–orbit coupling and zero-point motion are left out. Charged cells have Kumagai and Oba's correction, and vertical levels that of Gake et al., both in our own code, with the film's dielectric constants from perturbation theory in r²SCAN, at Γ in one to three of its cells.", "known_error": "In our tests, mostly on vacancies, H and main-group guests in oxides and nitrides, a site's thermodynamic level in HSE06 moved by 0.05 eV in VASP at the same structures (root mean square), by 0.2 in a cell four times as large, and by 0.2 with 60% more starts, which moved a mean of six sites by 0.1. Most hardly moved, and a few by 1 eV or more. Those starts moved HSE06's vertical levels by 0.4 eV, and formation energies in both HSE06 and r²SCAN by 0.2, apart from two sites in Si₃N₄. Where we compared them, HSE06's gaps of such cells lay from about 1.5 eV under measured ones (SiO₂ and AlN) to about 1 over (Nb₂O₅), so whether a level near an edge is in a real film's gap isn't settled.", "check_against_measurements": "We found no measured level of an identified defect in an amorphous nitride. In HSE06, eleven vertical levels in amorphous oxides were 0.9 eV from measured absorption, photoemission and detrapping energies (root mean square), which misses our bar of 0.6, though an absorption also has the attraction that these leave out. The error in a change was 1.2 eV, against 2.1 for predicting none. HSE06's thermodynamic levels in two silicate glasses failed against redox potentials in melts: under 80% of pairs were in order, and changes were worse than predicting none. A melt compensates each charge and these cells don't, and the errors follow the defect's charge, by about 1 eV for each unit.", "definitions": "A level is the Fermi level at which two relaxed charges are equal in energy, whatever barrier lies between them. A vertical level keeps the atoms of its first charge, and has no attraction between electron and hole. Each method's edges are its own highest filled and lowest empty levels of the same cell with nothing added. They can be tail states, and they and the film's own traps can lie on the miscoordinated atoms that a fast quench leaves. U is the level at which a charge gains an electron less that at which it loses one. It is given only at sites where every carrier is on or beside the defect, and the spin on the Cu changes in both steps with no bond between anions made or broken, so its mean needn't be the difference of the mean levels. A carrier counts as spread if under about half of it lies in a sphere of 15 atoms' volume. So small a cell can't hold a shallow, hydrogen-like state. A state with no unpaired electron is spin-restricted. Each method has its own state of each charge, which is the lowest that it found, except that one with a spread carrier has to be 0.7 eV lower to count, and one with a carrier trapped elsewhere 0.5 eV. Charges that weren't tried can be lower, as the film itself can trap further carriers. A bond is any contact within 0.45 Å of the covalent radii's sum that no third atom bridges at over 80°. Formation energies have the Fermi level at the method's own valence edge, and exchange atoms with fcc Cu and Si. They leave out what the glass itself gained, where undoing the defect shows a gain. If the Cu held all the change, its formal valence would be the charge plus 4. An atom's spin or share is that in its Voronoi cell.", "charges_tried": ["0", "−1", "−2"], "charges_left_out_as_too_large_for_the_cell": ["−3"], "site": "3 of 6", "place_angstrom": [1.28, 9.05, 6.69], "bonds_of_the_Si_that_was_there_in_r2scan": "O at 1.65, N at 1.66, N at 1.74, N at 1.77 Å", "the_host_cells_atoms_by_number_of_bonds_in_r2scan": {"N": {"2": 1, "3": 42, "4": 1}, "O": {"2": 22}, "Si": {"4": 44}}, "structure_before_relaxing_made_from_the_r2scan_host": {"lattice_angstrom": [[10.882, 0.043, 0.028], [0.043, 10.531, -0.112], [0.028, -0.112, 10.928]], "positions_angstrom": {"N1": [3.54, 1.75, 7.59], "N2": [4.37, 1.35, 4.31], "N3": [6.91, 5.54, 5.62], "N4": [8.77, 7.48, 9.7], "N5": [7.25, 0.51, 3.97], "N6": [9.35, 7.92, 1.51], "N7": [2.83, 6.59, 3.69], "N8": [6.58, 8.0, 3.61], "N9": [4.87, 3.47, 5.88], "N10": [1.33, 0.74, 10.61], "N11": [2.66, 8.43, 6.0], "N12": [3.5, 10.51, 1.54], "N13": [9.22, 5.3, 0.28], "N14": [0.47, 10.29, 5.78], "N15": [8.69, 10.05, 10.65], "N16": [6.85, 6.48, 1.31], "N17": [10.92, 7.11, 3.71], "N18": [3.89, 5.09, 1.37], "N19": [2.04, 6.16, 10.32], "N20": [1.95, 9.88, 8.11], "N21": [6.34, 1.31, 6.62], "N22": [5.47, 5.63, 9.98], "N23": [1.88, 7.98, 1.6], "N24": [10.77, 5.55, 8.6], "N25": [2.93, 4.0, 3.85], "N26": [4.69, 7.68, 1.34], "N27": [8.09, 1.67, 8.77], "N28": [4.8, 7.43, 5.56], "N29": [6.72, 2.89, 4.08], "N30": [7.58, 9.65, 8.17], "N31": [2.05, 2.85, 5.73], "N32": [10.25, -0.04, 8.55], "N33": [5.35, 5.42, 3.75], "N34": [8.02, 5.11, 8.52], "N35": [9.54, 5.86, 6.01], "N36": [0.86, 2.49, 1.92], "N37": [0.3, 8.65, 10.29], "N38": [3.69, 9.12, 3.49], "N39": [1.55, 3.73, 10.6], "N40": [7.3, 3.44, 10.73], "N41": [10.88, 4.27, 4.09], "N42": [4.73, 9.72, 7.41], "N43": [5.84, 3.13, 8.7], "N44": [8.96, 3.05, 2.29], "O45": [6.29, 0.71, 10.39], "O46": [0.34, 7.77, 7.07], "O47": [1.95, 0.72, 3.89], "O48": [6.03, 8.27, 9.91], "O49": [2.86, 8.91, 10.51], "O50": [10.34, 1.63, 4.09], "O51": [3.95, 7.26, 8.25], "O52": [1.28, 5.48, 6.0], "O53": [9.19, 1.22, 6.46], "O54": [0.64, 2.01, 7.7], "O55": [7.22, 1.41, 1.57], "O56": [8.78, 5.78, 3.1], "O57": [8.95, 8.87, 4.18], "O58": [8.04, 3.49, 6.53], "O59": [10.03, 2.57, 10.71], "O60": [1.28, 5.42, 1.89], "O61": [6.84, 9.31, 5.75], "O62": [6.55, 7.17, 7.9], "O63": [6.74, 9.43, 1.44], "O64": [3.84, 0.51, 9.84], "O65": [0.08, 9.72, 2.98], "O66": [2.2, 4.15, 8.12], "Si67": [9.97, 5.73, 4.25], "Si68": [1.35, 4.88, 9.32], "Si69": [1.69, 7.78, 10.83], "Si70": [1.44, 6.79, 2.74], "Si71": [4.1, 8.18, 6.9], "Si72": [7.39, 8.16, 8.93], "Si73": [6.05, 1.45, 4.75], "Si74": [6.26, 7.97, 1.94], "Si75": [8.14, 5.13, 6.73], "Si76": [8.88, 3.58, 0.58], "Si77": [2.27, 5.05, 0.65], "Si78": [10.57, 2.9, 3.01], "Si79": [2.83, 0.15, 0.1], "Si80": [5.19, 6.1, 0.76], "Si81": [2.08, 2.7, 7.38], "Si82": [3.43, 8.73, 1.81], "Si83": [6.05, 4.27, 4.82], "Si84": [6.04, 6.73, 4.68], "Si85": [7.97, 2.02, 7.12], "Si86": [0.76, 10.09, 9.39], "Si87": [3.78, 5.25, 3.12], "Si88": [0.08, 6.16, 6.92], "Si89": [3.43, 7.88, 4.6], "Si90": [3.47, 0.17, 8.29], "Si91": [5.33, 7.04, 9.05], "Si92": [7.73, 2.02, 2.98], "Si93": [10.62, 0.82, 7.11], "Si94": [6.78, 2.12, 9.77], "Si95": [1.5, 4.24, 4.89], "Si96": [6.36, 10.09, 7.05], "Si97": [6.67, 4.49, 9.46], "Si98": [7.17, 0.12, 0.64], "Si99": [3.39, 0.25, 3.37], "Si100": [0.43, 0.3, 4.22], "Si101": [3.54, 2.79, 4.89], "Si102": [10.03, 8.44, 3.06], "Si103": [8.55, 6.32, 1.54], "Si104": [0.7, 2.42, 0.31], "Si105": [5.05, 2.54, 7.3], "Si106": [9.27, 5.8, 9.52], "Si107": [8.68, 0.1, 9.11], "Si108": [9.56, 8.53, 10.86], "Si109": [7.42, 9.37, 4.25], "Cu110": [1.28, 9.05, 6.69]}}, "gap_in_hse06_ev": 4.23, "gap_in_r2scan_ev": 3.28, "levels": [{"charges": "0/−1", "above_valence_edge_in_hse06_ev": 0.78, "below_conduction_edge_in_hse06_ev": 3.45, "above_valence_edge_in_r2scan_ev": 0.18, "notes_on_hse06": ["Here a carrier lies mainly on the film's atoms beyond the defect's first neighbours at charge 0, in a trap that the film has anyway or that the defect made."]}, {"charges": "−1/−2", "above_valence_edge_in_hse06_ev": 1.11, "below_conduction_edge_in_hse06_ev": 3.13, "above_valence_edge_in_r2scan_ev": 0.91}], "vertical_levels": [{"from_charge": "−1", "to_charge": "−2", "above_valence_edge_in_hse06_ev": 2.14, "below_conduction_edge_in_hse06_ev": 2.09}, {"from_charge": "−2", "to_charge": "−1", "above_valence_edge_in_hse06_ev": 0.45, "below_conduction_edge_in_hse06_ev": 3.79}], "states_in_hse06": [{"charge": "0", "unpaired_electrons": 1, "carriers": "some trapped elsewhere in the film", "lowest_of_the_charges_tried_at_fermi_levels": "below 0.78 eV", "formation_energy_in_r2scan_ev": 7.7, "bonds_of_the_added_Cu": "O at 1.81, N at 1.82, N at 1.88, N at 1.97 Å", "atoms_with_most_spin": [{"atom": "Cu110", "spin": 0.98}, {"atom": "N36", "spin": -0.83, "from_the_added_atom_angstrom": 6.4, "bonds": "Si at 1.71, Si at 1.71 Å"}, {"atom": "N11", "spin": 0.25, "from_the_added_atom_angstrom": 1.8, "bonds": "Si at 1.67, Si at 1.68, Cu at 1.82 Å"}, {"atom": "N20", "spin": 0.24, "from_the_added_atom_angstrom": 2.0, "bonds": "Si at 1.70, Si at 1.72, Cu at 1.97 Å"}], "other_minima": [{"uncorrected_energy_over_this_in_hse06_ev": 0.0, "unpaired_electrons": 3}, {"uncorrected_energy_over_this_in_hse06_ev": 0.2, "unpaired_electrons": 3}], "unpaired_electrons_tried_in_either_method": [1, 3], "starts": {"HSE06": 6, "r²SCAN": 17}, "largest_force_ev_per_angstrom": 0.022, "relaxed_positions_of_atoms_that_moved_over_0.15_angstrom": {"N11": [2.59, 8.31, 6.1], "N14": [0.5, 10.53, 5.73], "N20": [2.0, 10.02, 8.18], "N24": [10.74, 5.39, 8.62], "N35": [9.5, 5.71, 5.98], "O46": [0.09, 7.57, 7.16], "O47": [1.92, 0.84, 3.73], "O50": [10.3, 1.6, 3.9], "O53": [9.26, 1.4, 6.48], "O58": [7.84, 3.5, 6.53], "Si88": [0.02, 6.02, 6.93], "Cu110": [1.06, 9.05, 6.75]}}, {"charge": "−1", "unpaired_electrons": 2, "carriers": "on or beside the defect", "lowest_of_the_charges_tried_at_fermi_levels": "above 0.78 eV and below 1.11 eV", "formation_energy_in_r2scan_ev": 7.88, "correction_included_in_hse06_ev": 0.23, "bonds_of_the_added_Cu": "O at 1.82, N at 1.82, N at 1.88, N at 1.98 Å", "atoms_with_most_spin": [{"atom": "Cu110", "spin": 0.97}, {"atom": "N20", "spin": 0.26, "from_the_added_atom_angstrom": 2.0, "bonds": "Si at 1.70, Si at 1.72, Cu at 1.98 Å"}, {"atom": "N11", "spin": 0.23, "from_the_added_atom_angstrom": 1.8, "bonds": "Si at 1.67, Si at 1.68, Cu at 1.82 Å"}, {"atom": "N14", "spin": 0.23, "from_the_added_atom_angstrom": 1.9, "bonds": "Si at 1.67, Si at 1.69, Cu at 1.88 Å"}], "other_minima": [{"uncorrected_energy_over_this_in_hse06_ev": 0.34, "unpaired_electrons": 0}], "unpaired_electrons_tried_in_either_method": [0, 2], "starts": {"HSE06": 2, "r²SCAN": 16}, "largest_force_ev_per_angstrom": 0.024, "relaxed_positions_of_atoms_that_moved_over_0.15_angstrom": {"N14": [0.46, 10.52, 5.71], "N24": [10.74, 5.38, 8.62], "O46": [0.12, 7.56, 7.18], "O50": [10.24, 1.63, 3.96], "O53": [9.23, 1.38, 6.49], "O55": [7.36, 1.36, 1.57], "O58": [7.85, 3.5, 6.54], "Si88": [0.03, 6.01, 6.93], "Cu110": [1.06, 9.05, 6.72]}}, {"charge": "−2", "unpaired_electrons": 1, "carriers": "on or beside the defect", "lowest_of_the_charges_tried_at_fermi_levels": "above 1.11 eV", "formation_energy_in_r2scan_ev": 8.79, "correction_included_in_hse06_ev": 0.9, "bonds_of_the_added_Cu": "O at 1.82, N at 1.83, N at 1.88, N at 2.42 Å", "atoms_with_most_spin": [{"atom": "Cu110", "spin": 0.71}, {"atom": "N11", "spin": 0.11, "from_the_added_atom_angstrom": 1.8, "bonds": "Si at 1.66, Si at 1.67, Cu at 1.83 Å"}], "unpaired_electrons_tried_in_either_method": [1], "starts": {"HSE06": 1, "r²SCAN": 13}, "largest_force_ev_per_angstrom": 0.005, "relaxed_positions_of_atoms_that_moved_over_0.15_angstrom": {"N14": [0.33, 10.57, 5.58], "N20": [2.06, 9.99, 8.21], "N24": [10.73, 5.32, 8.63], "N44": [8.91, 3.32, 2.28], "O45": [6.38, 0.8, 10.71], "O46": [0.19, 7.52, 7.29], "O47": [1.81, 0.83, 3.74], "O50": [9.92, 1.66, 3.78], "O53": [9.2, 1.41, 6.52], "O55": [7.96, 1.17, 1.72], "O58": [7.82, 3.5, 6.59], "O65": [-0.03, 9.77, 2.87], "Si71": [3.95, 8.21, 6.92], "Si78": [10.5, 3.08, 2.88], "Si88": [0.05, 6.01, 6.96], "Si92": [8.1, 1.93, 3.15], "Si98": [7.38, 0.07, 0.73], "Si100": [0.27, 0.41, 4.08], "Cu110": [0.87, 8.95, 6.38]}}]}